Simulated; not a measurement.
{"formula": "Sc4HfZr", "space_group": "C2/c", "property": "orbital make-up of the electronic states", "method": {"name": "r²SCAN, with Löwdin's projections of the states", "program": "our DFT code", "known_error": "In our tests on 61 crystals, our DFT code and VASP agreed within 0.05 eV on a centre and 1 point on a share nine times in ten, but another choice of orbitals often changes a share by 10 to 60% of itself, and typically moves a centre by 0.1 eV, or by 0.3 for an early metal's d and 0.7 for a metal's p."}, "notes": ["Our DFT code projects the states on free atoms' orbitals, made orthogonal by Löwdin's method, and our own script averages over energy, so counts and shares are approximate.", "A shell's centre is the mean energy of the middle 80% of its filled states, over all its element's atoms, and its marks are the means around their 10% and 90% points. Its count includes its share of the bonds, so a formally empty shell has one too.", "Energies are from the Fermi level, and states are counted down to −17 eV. A shell may have gaps between its marks, so its centre is a mean and needn't be a level. Weight in a distant band can pull a mark far out, and the centre too.", "Densities of states are of both spins, and are converged to about 5%, except beside narrow peaks and in dips. Those at the Fermi level are averaged over about 0.1 eV, so beside a steep edge they take in its tail.", "The rest of the states lies in shells that aren't named, such as most elements' outer s, or in no orbital, as between the atoms. Most metals' empty p shells aren't projected on, so their neighbours' counts and shares take in part of that weight.", "The d shell of Sc is wide enough to take in part of the neighbours' states, so its weight in the filled states and at the Fermi level can be too high.", "These states are calculated without spin–orbit coupling, which would split Hf 5d.", "The remaining notes are on the crystal's structure and ground state.", "r²SCAN can give a metal moments that are too large, or that the real one lacks, and can choose the wrong order."], "values": {"filled_shells": {"Sc 3d": {"electrons_per_atom": 1.8, "centre_eV": -0.92, "lower_mark_eV": -2.2, "upper_mark_eV": -0.2}, "Hf 5d": {"electrons_per_atom": 3.1, "centre_eV": -1.25, "lower_mark_eV": -2.4, "upper_mark_eV": -0.3}, "Zr 4d": {"electrons_per_atom": 3.2, "centre_eV": -1.26, "lower_mark_eV": -2.5, "upper_mark_eV": -0.3}}, "states_at_the_fermi_level_per_eV_per_atom": 0.98, "mean_states_per_eV_per_atom_in_ranges_from_the_fermi_level": {"−1.5 to 0 eV": 1.24, "−0.3 to 0 eV": 1.16, "0 to 0.3 eV": 0.9, "0 to 1.5 eV": 1.38}, "shares_at_the_fermi_level_percent": {"Sc 3d": 55, "Hf 5d": 15, "Zr 4d": 15, "the rest": 15}, "states_at_the_fermi_level_per_eV_per_atom_of_its_element": {"Sc 3d": 0.82, "Hf 5d": 0.86, "Zr 4d": 0.85}}, "structure": {"cell": {"a": 6.443, "b": 17.833, "c": 5.993, "beta": 122.55}, "sites": [["Sc", "8f", 0.2503, 0.0524, 0.2499], ["Sc", "8f", 0.2495, 0.3741, 0.2477], ["Hf", "4e", 0, 0.7214, 0.25], ["Zr", "4e", 0, 0.2204, 0.25]], "relaxed_in": "r²SCAN", "starting_structure": "a calculated one from the Alexandria database"}, "ground_state": {"method": "r²SCAN", "program": "our DFT code", "energy_above_hull_meV_per_atom": 32, "magnetic_order": "ferromagnetic"}, "notes_on_the_results": {"notes": ["Within 1.5 eV of the Fermi level the density of states, per eV and atom and averaged over about 0.1 eV, is highest (2.03) at the upper end of that range. Within 1.5 eV of the Fermi level it is lowest (0.88) at +0.15 eV."]}, "run_times": {"this_property": ["Our DFT code, r²SCAN single point with density of states (12 atoms, 7×7×7 k-mesh, 13×13×13 k-mesh for the density of states, spin-polarised): 4.2 min on 16 vCPUs (AMD EPYC)."]}}